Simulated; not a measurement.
{"formula": "Zn4SeS3", "space_group": "P-43m", "property": "a dopant's or impurity's charge states, levels and formation energy", "of": {"defect": "I on S's site"}, "series": ["Guests on S's site in Zn4SeS3 (P-43m)", "I on S's site in different crystals"], "results": {"r²SCAN": {"method": {"name": "r²SCAN supercell at one k-point, searched from several starting structures in PBEsol, corrected for its size, and set against HSE06's band edges, with the energies of the states that are stable or nearly so from a larger supercell of 96 atoms", "program": "VASP 6.6.1 for the supercells and the alignment of the band edges, and our DFT code for the host's permittivities, gap in HSE06 and competing phases, with our own scripts for the search, the relaxations and the size correction", "known_error": "As it's run here, 16 levels of single donors were 0.12 eV from measured ones on average, or 39% of their mean depth. It gave no value for 4 more, which may be the harder ones. The tests of the method as it's run here weren't blind: the calculation, and our rules for which values count, were refined after results on those cases had been seen, though nothing was fitted to them. With earlier builds and no larger supercell, a blind test missed our pass mark on 20 donors, whose depths were 0.15 eV from measured ones on average (75% of the mean depth). Formation energies were checked only for 8 interstitial 3d metals in Si, and were 0.43 eV (16%) from measured ones on average, and mostly too low.", "formation_energies": "They are VASP's, all raised by 0.02 eV, which is our DFT code's difference from it on single points at a charge of +1, each with its own elements. That is because VASP's PAW files here are lighter."}, "values": {"host_band_gap_in_HSE06_eV": 3.03, "stable_charges": [1, 0], "transition_levels": [{"charges": "+1/0", "rests_on": "a hydrogen-like model with r²SCAN's band mass", "above_valence_band_eV": 3.0, "below_conduction_band_eV": 0.03, "kind": "shallow donor"}], "formation_energy_with_fermi_level_at_valence_band_top_eV": {"+1": -1.15, "0": 1.85, "-1": 5.57}, "formation_energy_with_fermi_level_in_mid_gap_eV": 0.37, "growth_for_these_energies": {"favours_the_defect": "most", "chemical_potentials_from_elements_at_0_K_eV": {"I": -1.06, "S": -1.97}, "in_equilibrium_with": ["the phases into which the crystal would decompose, in its place", "I₂ gas at 1000 K and 1 bar", "elemental Zn", "solid ZnS from the Materials Project"]}}, "bader_charges": {"method": "Bader's partition of r²SCAN's density in our DFT code, on VASP's structures and spins, in units of e. They are usually much smaller than formal charges.", "by_the_cell's_charge": {"+1": {"guest": -0.41, "atom_that_it_replaces": -0.97, "nearest_neighbours": [{"element": "Zn", "count": 4, "mean_charge": 0.9, "in_the_perfect_crystal": 0.93}]}}}, "second_code": {"method": "Our DFT code repeated the stable states in r²SCAN as single points on VASP's structures and spins, with its own PAW files and its own energies of the elements. It then searched each for a lower electronic state, with the spin free and the atoms held. The structures, the band edges, any change in a larger supercell and any hydrogen-like estimate are taken from the first calculation, so those aren't checked.", "formation_energy_from_the_elements_in_mid_gap": {"VASP_eV": 1.25, "dft_eV": 1.27, "difference_as_percent": 1.8}, "search_by_charge": {"+1": "It found no state more than 0.05 eV lower."}}}, "HSE06": {"method": {"name": "HSE06 supercell at one k-point, with the atoms relaxed from where r²SCAN left them after a search in PBEsol, and corrected for its size, with r²SCAN's changes of energy in a larger supercell of 96 atoms", "program": "Our DFT code, after the semilocal runs in VASP 6.6.1, with our own scripts for the search, the relaxations and the size correction", "known_error": "As it's run here, 19 levels of single donors were 0.10 eV from measured ones on average, or 32% of their mean depth. It gave no value for 1 more, which may be the harder ones. The tests of the method as it's run here weren't blind: the calculation, and our rules for which values count, were refined after results on those cases had been seen, though nothing was fitted to them. With an earlier build of VASP, no larger supercell and the atoms held, a blind test missed our pass mark on 20 donors, whose depths were 0.13 eV from measured ones on average (59% of the mean depth)."}, "values": {"host_band_gap_eV": 3.03, "stable_charges": [1, 0], "transition_levels": [{"charges": "+1/0", "rests_on": "a hydrogen-like model with r²SCAN's band mass", "above_valence_band_eV": 3.0, "below_conduction_band_eV": 0.03, "kind": "shallow donor"}]}}, "DD-RSH-CAM": {"method": {"name": "DD-RSH-CAM supercell at one k-point, with the atoms relaxed from where r²SCAN left them after a search in PBEsol, and corrected for its size, with r²SCAN's changes of energy in a larger supercell of 96 atoms", "program": "Our DFT code, after the semilocal runs in VASP 6.6.1, with our own scripts for the search, the relaxations and the size correction", "known_error": "As it's run here, 20 levels of single donors were 0.15 eV from measured ones on average, or 50% of their mean depth, and mostly too deep. The tests of the method as it's run here weren't blind: the calculation, and our rules for which values count, were refined after results on those cases had been seen, though nothing was fitted to them. With an earlier build of VASP, no larger supercell and the atoms held, a blind test missed our pass mark on 17 donors, whose depths were 0.19 eV from measured ones on average (79% of the mean depth)."}, "values": {"host_band_gap_eV": 3.71, "stable_charges": [1, 0], "transition_levels": [{"charges": "+1/0", "rests_on": "a hydrogen-like model with r²SCAN's band mass", "above_valence_band_eV": 3.67, "below_conduction_band_eV": 0.03, "kind": "shallow donor"}]}}}, "agreement": "The functionals r²SCAN, HSE06 and DD-RSH-CAM agree that this defect can turn positive (a donor level), and that it is stable at a charge of +1 and 0. A level counts here however deep it is, and needn't dope the crystal. The one level that can be compared is (+1/0): r²SCAN, HSE06 and DD-RSH-CAM make it shallow by the same hydrogen-like model, and differ by under 1% of the gap. These results aren't independent: the hybrids start from r²SCAN's structures and spins, or from each other's, and try no other charge, and r²SCAN takes HSE06's band edges.", "formation_energy_from_the_elements_in_mid_gap": {"about": "The guest comes from its element at 0 K, and any atom that it replaces returns to its own, so no compound limits their chemical potentials. The Fermi level is in the middle of HSE06's gap, and each method has its own lowest charge there. The elements have r²SCAN's structures and magnetic orders in each method, but for weak moments and moves worth under 0.05 eV, and any change that r²SCAN found in a larger supercell is added in each. Unless it's noted otherwise, the r²SCAN and rev-vdW-DF2 values are VASP's, shifted by our DFT code's difference from it on single points in r²SCAN. The HSE06 value comes from the same code and supercells as its levels, with no dispersion forces. The rev-vdW-DF2 value comes from single points in VASP on r²SCAN's structures and spins, at each charge within 0.5 eV of the lowest in r²SCAN. HSE06's and rev-vdW-DF2's formation energies haven't been checked against measurements.", "r²SCAN": {"program": "VASP, shifted towards our DFT code", "charge": 1, "energy_eV": 1.27}, "HSE06": {"program": "our DFT code", "charge": 1, "energy_eV": 1.25, "by_charge_with_fermi_level_at_valence_band_top_eV": {"+1": -0.26}}, "rev-vdW-DF2": {"program": "VASP, shifted towards our DFT code", "charge": 1, "energy_eV": 1.3}, "agreement": {"on_the_sign": "they agree", "spread_eV": 0.05, "spread_as_percent_of_the_mean_size": 4}}, "explaining_quantities": {"about": "These are for the first supercell, and the charges that came out stable, except those whose energy is only an estimate. Each functional relaxes from the last one's structure, and stops once it's predicted to gain under 8 meV more (16 in r²SCAN, after its first step), so distances may be a few hundredths of an Å off its own minimum, or still the last one's. One k-point can split bonds that should be equal, by as much as 6% for a soft centre in a narrow gap, and so a splitting of that size doesn't show a real distortion. A guest's move off its site may be false too. Orbitals are Kohn–Sham ones at the supercell's one k-point, which misses the band edges, and count from that functional's own valence-band top with no correction for the cell's charge, so they aren't transition levels. The nearest atoms needn't all be bonded.", "host_band_edges_on_r²SCAN's_structure_with_the_mean_potentials_aligned": {"r²SCAN": {"valence_band_top_eV": 0.0, "conduction_band_bottom_eV": 2.4}, "HSE06": {"valence_band_top_eV": -0.42, "conduction_band_bottom_eV": 2.62}}, "host_static_permittivity_in_r²SCAN_principal_values": [8.8, 8.8, 8.8], "r²SCAN": {"moments_and_shares": "within VASP's atomic spheres", "nearest_atoms_of_the_replaced_atom_Å": {"Zn": [2.34, 2.34, 2.34, 2.34]}, "by_charge": {"+1": {"no_atom_moved_in_this_functional": true, "nearest_atoms_Å": {"Zn": [2.73, 2.73, 2.74, 2.74]}, "guest_off_its_site_Å": 0.0, "largest_move_of_a_host_atom_Å": 0.4, "the_cell's_moment_μB": 0, "highest_filled_orbital": {"eV": -0.55, "percent_on_the_guest": 2}, "lowest_empty_orbital": {"eV": 3.69, "percent_on_the_guest": 1}}}}, "HSE06": {"moments_and_shares": "Hirshfeld's and Voronoi's, in our DFT code", "nearest_atoms_of_the_replaced_atom_Å": {"Zn": [2.34, 2.34, 2.34, 2.34]}, "by_charge": {"+1": {"no_atom_moved_in_this_functional": true, "nearest_atoms_Å": {"Zn": [2.73, 2.73, 2.74, 2.74]}, "guest_off_its_site_Å": 0.0, "largest_move_of_a_host_atom_Å": 0.4, "the_cell's_moment_μB": 0, "highest_filled_orbital": {"eV": -0.57, "percent_on_the_guest": 3}, "lowest_empty_orbital": {"eV": 4.36, "percent_on_the_guest": 1}}}}, "DD-RSH-CAM": {"moments_and_shares": "Hirshfeld's and Voronoi's, in our DFT code", "nearest_atoms_of_the_replaced_atom_Å": {"Zn": [2.34, 2.34, 2.34, 2.34]}, "by_charge": {"+1": {"nearest_atoms_Å": {"Zn": [2.73, 2.73, 2.73, 2.74]}, "guest_off_its_site_Å": 0.01, "largest_move_of_a_host_atom_Å": 0.39, "the_cell's_moment_μB": 0, "highest_filled_orbital": {"eV": -0.56, "percent_on_the_guest": 3}, "lowest_empty_orbital": {"eV": 5.0, "percent_on_the_guest": 1}}}}}, "structure": {"host": {"relaxed_in": "r²SCAN", "relaxed_by": "our DFT code", "cell": {"a": 5.459}, "sites": [["Zn", "4e", 0.2564, 0.2564, 0.2564], ["Se", "1a", 0, 0, 0], ["S", "3c", 0, 0.5, 0.5]], "starting_structure": "an ordered model of a disordered alloy, made by putting other elements into a structure from the Materials Project or the Crystallography Open Database and relaxing it with the learned potential PET-OMat"}, "defect_in_r²SCAN": {"supercell_vectors_Å": [[-5.459, -5.459, 5.459], [-5.459, 5.459, 5.459], [-5.459, 0.0, -10.918]], "the_16_nearest_atoms_from_the_guest_by_charge_Å": {"+1": [["Zn", 1.63, -1.55, -1.54], ["Zn", -1.64, -1.56, 1.54], ["Zn", 1.64, 1.55, 1.55], ["Zn", -1.65, 1.54, -1.55], ["Se", -0.02, -2.76, -2.76], ["Se", 0.02, -2.76, 2.76], ["Se", -0.01, 2.77, 2.76], ["Se", 0.01, 2.76, -2.77], ["S", 2.77, 0.01, -2.76], ["S", -2.78, 0.01, 2.75], ["S", 2.77, -0.02, 2.77], ["S", 2.78, 2.77, -0.02], ["S", -2.79, 2.77, 0.01], ["S", -2.78, -0.02, -2.77], ["S", 2.78, -2.78, 0.02], ["S", -2.79, -2.78, -0.02]]}}}, "notes": {"on all the methods": ["Charges from +1 to −1 were calculated, in a supercell of 48 atoms whose images lie 9.5 Å apart. There, at one mean-value k-point, away from Γ, VASP relaxed 17 defect structures with PBEsol, and then, with r²SCAN, the best at each charge that the defect held. A relaxation stops, often at its first step in the second functional, once it is predicted to gain under 4 meV more in the first or 8 meV in the second (16 after its first step), and that gain is counted. One that runs out of steps may have up to 50 meV left. The size correction (after Kumagai and Oba) uses a static permittivity of 8.8. Of the structures in PBEsol, 4 began from random distortions, at a charge of +1. Where PBEsol left other forms near the best there, the lowest few were relaxed in r²SCAN too. Last, three in PBEsol began from the best structure of a nearby charge. That stage found no clearly lower state that is counted.", "At a charge of +1, it has 4 Zn at 2.73 Å, where S had 4 Zn at 2.34 Å.", "Only the nearest neighbours are listed, so longer bonds may be left out.", "Every value leaves out spin–orbit coupling, which in r²SCAN narrows the host's gap by 0.05 eV (2%).", "The host was relaxed with its symmetry kept. On a coarser k-mesh that both codes took, VASP's gap with the supercell's PAW files differs from our DFT code's in HSE06 by −0.020 eV (−0.7%), and in DD-RSH-CAM by −0.018 eV (−0.5%).", "DD-RSH-CAM's share of exact exchange comes from the electronic permittivity in r²SCAN, and wasn't made self-consistent. Fitted to the screening in the random-phase approximation on r²SCAN's bands, its inverse range is 1.28 Å⁻¹.", "The search can still miss a lower structure. In 91 settled defects of a random sample, twelve further random starting structures at each charge that they held lowered the least energy at some Fermi level by over 0.1 eV in 11, in r²SCAN's first supercell. The median of those falls was 0.4 eV (17% of the gap), and the largest 1.9 eV. Counting unstable charges too, 27 of 424 states fell by over 0.1 eV. This record's values include no such further random structures.", "To scale any error here, 0.1 eV is 3.3% of this crystal's gap in HSE06. The tests and other runs of ours that the methods' notes cite mostly used earlier builds of the programs."], "on r²SCAN": ["Aligned by the mean electrostatic potential, HSE06's valence-band top lies 0.42 eV below r²SCAN's, and its conduction-band bottom 0.22 eV above r²SCAN's, whose gap is 2.40 eV with the supercell's settings. Unless it is said below, a deep level stays put while those edges move, so its depth changes by that edge's shift.", "With r²SCAN, VASP also relaxed the states that are stable or nearly so in a larger supercell, of 96 atoms whose images lie 13.4 Å apart, and corrected them likewise. That changed their energies by −0.02 eV at +1. The results include those changes, while the structures are the first cell's. Any other charge takes the change of the nearest one that was repeated. Counting from the valence-band top, the first cell alone gave (+1/0) shallow, about 0.034 eV from the conduction-band bottom by a hydrogen-like model.", "The level (+1/0) is shallow: no deeper state of its electron was found by a search that began in PBEsol, and a hydrogen-like model with a calculated band mass of 0.19 free-electron masses binds it by roughly 0.034 eV. No negative state was found to be stable in the gap (though the crossing (+1/−1) lies only 0.33 eV inside the conduction band).", "At a charge of −1 it or the atoms near it can rearrange, but the best such structure that was found misses being stable by 0.69 eV where it comes nearest: it has 4 Zn at 2.72 to 2.77 Å, where S had 4 Zn at 2.34 Å, and one Zn atom has moved 1.0 Å off its site.", "These energies put the crystal 8 meV per atom above its competing phases of other formulas, which is within the functional's error, so it is taken as level with them, which narrows the chemical potentials' range or fixes them.", "I₂ is taken as no richer than at 1000 K and 1 bar, and all else is at 0 K. With the Fermi level less than 1.15 eV above the valence-band top its energy is below zero, so it would form until it had pushed the Fermi level back.", "The supercell's shape and volume were held, and the strain around this I reaches its images, so the formation energies may be too high or too low.", "HSE06 often makes so wide a gap too narrow, by a few tenths of an eV or, in the widest, by over 2 eV, so levels may lie further from one edge or both than is given, and one just inside the true gap may be missed. The edges' error also passes into the formation energies of charged states, and of those with a shallow or localised carrier.", "The chemical potentials rest on energies at 0 K in r²SCAN, by our DFT code, of the elements, the host and any competing phases, each relaxed within its symmetry and searched for lower magnetic states in small cells. Those phases were picked from lists of known and predicted crystals by earlier calculations and learned potentials' estimates, so one may have been missed. Unmeasured cells that seem to be only the host with a little of the guest weren't counted."], "on HSE06": ["Our DFT code then relaxed the perfect cell and three of the defect's structures in HSE06, on the same lattice. The perfect cell's atoms hardly moved. The valence-band top and the gap of 3.03 eV are HSE06's by our DFT code for the crystal's own cell, whose atoms were relaxed likewise, but on a k-mesh and with its symmetry kept. That hardly changed the gap.", "At each structure's end our DFT code searched for a lower electronic state, with the net spin free. The atoms were held in that search, so it can miss a state that is lower only once they have moved. For the states that count it found none more than 0.03 eV lower.", "With r²SCAN, VASP also relaxed the states that are stable or nearly so in a larger supercell, of 96 atoms whose images lie 13.4 Å apart, and corrected them likewise. That changed their energies by −0.02 eV at +1. HSE06 wasn't run in that cell, and its energies at those charges are given the same changes. Any other charge takes the change of the nearest one that was repeated.", "As the Fermi level rises through the gap, the defect's charge goes from +1 to 0. (+1/0) is shallow: no deeper state of its electron was found, and a hydrogen-like model with a calculated band mass of 0.19 free-electron masses binds it by roughly 0.034 eV. No negative state was found to be stable in the gap (though the crossing (+1/−1) lies only 0.42 eV inside the conduction band).", "Counting from the valence-band top, the study from r²SCAN's energies, in the same gap, has (+1/0) shallow, about 0.034 eV from the conduction-band bottom by a hydrogen-like model.", "The defect's own relaxation in HSE06 gained 0.00 eV at +1, 0.01 eV at 0 and 0.01 eV at −1.", "A shallow level's depth isn't the hybrid's own, since the model takes the mass and permittivity that the study in r²SCAN used. HSE06 often makes so wide a gap too narrow, by a few tenths of an eV or, in the widest, by over 2 eV, so levels may lie further from one edge or both than is given, and one just inside the true gap may be missed."], "on DD-RSH-CAM": ["Our DFT code then relaxed the perfect cell and three of the defect's structures in DD-RSH-CAM, on the same lattice. The perfect cell's atoms hardly moved. The valence-band top and the gap of 3.71 eV are DD-RSH-CAM's by our DFT code for the crystal's own cell, whose atoms were relaxed likewise, but on a k-mesh and with its symmetry kept. That widened the gap by 0.01 eV. DD-RSH-CAM's share of exact exchange falls from 100% at short range to 18% at long range, which is the inverse of the crystal's electronic permittivity, and is half way between at 0.4 Å.", "At each structure's end our DFT code searched for a lower electronic state, with the net spin free. The atoms were held in that search, so it can miss a state that is lower only once they have moved. For the states that count it found none more than 0.03 eV lower.", "With r²SCAN, VASP also relaxed the states that are stable or nearly so in a larger supercell, of 96 atoms whose images lie 13.4 Å apart, and corrected them likewise. That changed their energies by −0.02 eV at +1. DD-RSH-CAM wasn't run in that cell, and its energies at those charges are given the same changes. Any other charge takes the change of the nearest one that was repeated.", "As the Fermi level rises through the gap, the defect's charge goes from +1 to 0. (+1/0) is shallow: no deeper state of its electron was found, and a hydrogen-like model with a calculated band mass of 0.19 free-electron masses binds it by roughly 0.034 eV. No negative state was found to be stable in the gap (though the crossing (+1/−1) lies only 0.20 eV inside the conduction band).", "Counting from the valence-band top, the study from r²SCAN's energies, in HSE06's gap of 3.0 eV, has (+1/0) shallow, about 0.034 eV from the conduction-band bottom by a hydrogen-like model.", "At a charge of −1 it can rearrange, but the best such structure that was found misses being stable by 0.43 eV where it comes nearest: it has 4 Zn at 2.71 to 2.76 Å, where S had 4 Zn at 2.34 Å, and one Zn atom has moved 0.9 Å off its site.", "The defect's own relaxation in DD-RSH-CAM gained 0.00 eV at +1, 0.01 eV at 0 and 0.06 eV at −1.", "A shallow level's depth isn't the hybrid's own, since the model takes the mass and permittivity that the study in r²SCAN used."]}, "run_times": ["HSE06 single point, with a search for lower states, in our DFT code (48 atoms): 111 s on 8 vCPUs (AMD EPYC).", "HSE06 relaxation, with a search for lower states, in our DFT code, 4 runs (48 atoms): 55 to 185 s each on 8 vCPUs (AMD EPYC).", "HSE06 band edges of the host in our DFT code (8 atoms): 5 s on 16 vCPUs (AMD EPYC).", "HSE06 relaxation of the host's own cell in our DFT code (8 atoms): 12 s on 8 vCPUs (AMD EPYC).", "HSE06 band edges of the host in our DFT code (8 atoms): 9 s on 8 vCPUs (AMD EPYC).", "DD-RSH-CAM single point, with a search for lower states, in our DFT code (48 atoms): 128 s on 8 vCPUs (AMD EPYC).", "DD-RSH-CAM relaxation, with a search for lower states, in our DFT code, 4 runs (48 atoms): 63 to 640 s each on 8 vCPUs (AMD EPYC, Intel Xeon).", "DD-RSH-CAM band edges of the host in our DFT code (8 atoms): 8 s on 16 vCPUs (AMD EPYC).", "DD-RSH-CAM relaxation of the host's own cell in our DFT code (8 atoms): 11 s on 8 vCPUs (AMD EPYC).", "DD-RSH-CAM band edges of the host in our DFT code (8 atoms): 12 s on 8 vCPUs (AMD EPYC).", "HSE06 single point of a reference in our DFT code, 2 runs (4 to 32 atoms): 17 to 44 s each on 8 vCPUs (AMD EPYC).", "r²SCAN single point, with a search for lower states, in our DFT code, 2 runs (48 atoms): 28 to 29 s each on 8 vCPUs (AMD EPYC).", "r²SCAN single point of a reference in our DFT code, 2 runs (4 to 32 atoms): 7 to 11 s each on 8 vCPUs (AMD EPYC)."]}